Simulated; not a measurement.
{"formula": "NaBaSbSe3", "space_group": "P2_1/c", "property": "band gap", "method": {"name": "HSE06, without phonons or spin–orbit coupling, but for the values that name the coupling", "program": "dft", "known_error": "In our tests on 150 semiconductors to which it gave 1 to 4 eV, HSE06 missed the measured gap by 0.3 eV on average, and was up to about 1 eV too narrow in ionic ones."}, "notes": ["The change that spin–orbit coupling makes to the gap is from HSE06 made self-consistent with it.", "Coordinates of k are in the reciprocal axes of the conventional cell."], "structure": {"cell": {"a": 6.279, "b": 14.773, "c": 8.06, "beta": 104.99}, "sites": [["Na", "4e", 0.2441, 0.2135, 0.072], ["Ba", "4e", 0.3275, 0.5806, 0.7241], ["Sb", "4e", 0.1259, 0.597, 0.1631], ["Se", "4e", 0.1981, 0.0448, 0.8587], ["Se", "4e", 0.2429, 0.7192, 0.3942], ["Se", "4e", 0.2964, 0.1193, 0.3925]], "relaxed_in": "r²SCAN+rVV10", "starting_structure": "a measured one from the Crystallography Open Database"}, "values": {"band_gap_eV": 2.21, "gap_type": "direct", "valence_top_at": "zone-boundary point k = (0.5, 0, 0)", "conduction_bottom_at": "zone-boundary point k = (0.5, 0, 0)", "least_direct_gap_eV": 2.21, "band_gap_with_spin_orbit_eV": 2.17, "least_direct_gap_with_spin_orbit_eV": 2.17}, "ground_state": {"method": "r²SCAN+rVV10", "program": "dft", "energy_above_hull_meV_per_atom": 0, "band_gap_eV": 1.83, "band_gap_with_spin_orbit_eV": 1.79, "magnetic_order": "none"}, "run_times": {"this_property": ["HSE06 single point with band energies (24 atoms, 12 k-points, bands at 6 k-points): 34 s on 32 vCPUs (AMD EPYC).", "HSE06 single point with band energies (24 atoms, 6 k-points, bands at 1 k-point): 22 s on 16 vCPUs (AMD EPYC).", "HSE06+SOC single point with band energies (24 atoms, 6 k-points, bands at 1 k-point): 1.9 min on 32 vCPUs (AMD EPYC).", "Together these used 86 vCPU-minutes."]}}